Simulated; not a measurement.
{"title": "Selective deposition: Hf(MeCp)₂Me(OMe) [methoxo(methyl)bis(methylcyclopentadienyl)hafnium] on a layer of the inhibitor aniline on bare W(110)", "layer": {"each_molecule_binds_by": "aniline → C₆H₆N* + ½ H₂", "molecules_in_the_full_cell": 4, "molecules_per_nm2": 2.7, "note": "The layer is taken as given here, whether or not it would form and last at a process's temperature."}, "notation": "A star marks what is bound to the surface, and an inhibitor's group is written as its formula in square brackets.", "series": [{"series": "Selective deposition: Hf(MeCp)₂Me(OMe) [methoxo(methyl)bis(methylcyclopentadienyl)hafnium] on a layer of aniline on each surface", "what_changes": "the surface"}, {"series": "Selective deposition: each precursor on a layer of aniline on bare W(110)", "what_changes": "the precursor"}, {"series": "Selective deposition: Hf(MeCp)₂Me(OMe) [methoxo(methyl)bis(methylcyclopentadienyl)hafnium] on a layer of each inhibitor on bare W(110)", "what_changes": "the inhibitor"}], "method": {"slab": "The slab was cut from the bulk crystal, with 4 atomic layers. The lowest 2 are held at the bulk's places. Its pattern was then repeated in a wider cell. Learned potentials proposed the layer's packing. For this record DFT relaxed all but the 42 held atoms of the slab's 136 (W₈₄C₂₄H₂₄N₄), in a periodic cell of 12.94 by 12.94 Å at 118° (1.48 nm²) that is 30 Å high. Those atoms and that height are the full layer's.", "dft": "Plane-wave PAW DFT, with a cutoff of 540 eV (around which the plane waves fade out), a 2×2 mesh of k-points shifted from Γ by 0.5 and 0.5 of a step, Gaussian smearing of 0.2 eV and a dipole correction. Each gas is one molecule in a box, at the same cutoff. Structures were converged on r²SCAN+rVV10's own forces, to 0.05 eV/Å, or at worst 0.1, unless a doubt says otherwise, by our optimiser, in which a learned potential only chooses the next point. Each energy is then a single point with a search for lower electronic states, magnetic ones included. The values in optB88-vdW and rev-vdW-DF2 are such single points on r²SCAN+rVV10's structures, and not those methods' own minima or saddles.", "search": "The structures were proposed by the potential PET-MAD (PET-MAD-S 1.6, learned from r²SCAN without spin), with D3(BJ) added. For binding, the whole precursor was dropped on the layer from up to 32 starts, and the lowest were briefly annealed with the layer. A reaction's own start counts as bound too, unless the potential's way in to it has a hump that would hinder it. A lower start behind such a hump is noted, or listed as a reaction if it binds by over 1.8 eV. Each search's energies count from the lowest, in DFT, of a few forms of the layer alone, among them any lower one that it had itself made. These reactions were searched, unless a note says otherwise: up to three sorts with the face itself, at the roomiest places that the layer leaves, and the likeliest of a few sorts of attack on the inhibitor. For each, the precursor was lowered into the layer from up to 32 starts, held with its bonds half made, and annealed. The lowest structures were climbed to saddles, or scanned along those bonds. Where the top was low, the precursor was also drawn back out by stages, to look for a higher point on its way in. DFT then converged the best path's top and its products, but didn't follow the path between them. A saddle has a negative curvature in DFT along the reacting bonds, and may have soft unstable motions besides. Where none was reached, the top is a structure that springs held, without the springs' energy, which can lie above or below the true saddle. Where the way in has a top too, the values are for the one whose free energy at 500 K is estimated to be higher, and each rate takes whichever is higher by its own method and temperature. A second learned potential also annealed some of the best structures, and its structure is used where DFT found that clearly lower. A lower pose or path, or another reaction altogether, may exist.", "warnings": "The optimiser's points go through the program's interface for dynamics, which can warn of a trajectory's energy whenever the search jumps to an unrelated structure. A real change of electronic state at a given structure shows against its single point, and is then listed as a doubt.", "states": "All of these are r²SCAN+rVV10's, unless a key names another method. An atom's number is its place in the cell, and a bonded neighbour is any atom within about 1.3 times the sum of the covalent radii, which at a saddle can be a mere contact. Energies count from the surface before the step, with any arriving gas far away. Atoms' moments are Hirshfeld's. The dipole is the whole cell's, and is positive where its positive end is on top. The room above a site is the mean distance to the inhibitors' nearest heavy atom from points 1.5, 3 and 4.5 Å above it, each counted up to 6 Å. Positions are those of the precursor and the atoms that hold it, with the vacuum along +z.", "rates": "Rates are by transition-state theory, from each named method's energies on r²SCAN+rVV10's structures, with a value for each temperature. The spread is the range of the methods' logarithms. rev-vdW-DF2 and optB88-vdW are close kin, so their agreement shows little. Gases are ideal, with their translation, rigid rotation, symmetry number and spin. Estimated vibrations come from a rule of ours, which turns a gas's rigid motions into soft vibrations and is fitted to calculated ones, so their prefactors are only typical ones. On 919 calculated states, most of them outside that fit, it misses the free energy's thermal part by 12% on average (about 13-fold in a rate at 280 °C), and by far more with bulky ligands, so it's shifted to match a like calculated state where there is one. For a bulky precursor that is bonded or reacting on an insulator's layer, that shift instead comes from fits of ours to how tightly its structure is held, made on about 4,000 calculated states. With each face left out in turn, they miss those states' thermal part by 5% on average (about threefold in a rate at 250 °C). They're less sure in the most crowded states, and at a top that is no saddle. On a conductor's layer the same fits are used, and are less sure, since they were made on insulators. They're corrected there by half of their mean miss on the clean face, for that precursor or else for others. Every site is taken to cover 0.2 nm², to match the calculated one, to ignore its neighbours and to trap each molecule that strikes it while it's empty. Desorption follows from that by detailed balance. “At once” marks a constant over kT/h, about 10¹³ s⁻¹, where this theory fails and no spread is given. A reaction's rate is how fast an unreacted site is converted for good, if that were its only reaction. A product can fall back until its by-product leaves, or until a further step uses it up, which is assumed to take a second. Only the time that a site spends unreacted is counted, so a rate can exceed that step's. An H atom that splits off an arriving molecule on a metal is assumed not to return. The rate includes the wait for a molecule, so it can't exceed the collisions, and methods that all reach that limit may still differ on the barrier. Tunnelling, other conformers and a weakly bound molecule's free gliding are left out, so the spread isn't the whole error. These are single steps on an ideal face, and not rates of growth."}, "known_errors": ["A second check judged r²SCAN+rVV10's mean errors by pass marks that we fixed beforehand. Its measurements are mostly of small molecules, and its desorptions mostly of weakly bound ones, near 200 K. The 55 free-energy barriers to desorption from metals were 22% off, mostly too high, which passes, but is no better than guessing one value for all (rev-vdW-DF2 was 30% off, mostly too low, and misses). Without Au and Ag r²SCAN+rVV10's error is 32%, which would miss. The 31 on bare oxides and graphite were 18% off, which passes (rev-vdW-DF2 was 29% off, and misses). The 20 prefactors of desorption were 1.5 decades off, mostly too high, which only just passes, but is no better than guessing one value for all. The 16 free-energy barriers to a first reaction on metals were 26% off, mostly too low, which misses (rev-vdW-DF2 was 26% off, mostly too low, and misses). The 14 free-energy barriers to a layer's decomposition on metals were 51% off, mostly too high, which misses, and is no better than guessing one value for all (rev-vdW-DF2 was 50% off, and misses). The worst was four times too high, in a perfect layer that left its fragments no free site, and 3 more layers gave no value. The 10 chances that a precursor reacts at a collision were 4.2 decades off, too high in 8, which misses, and is no better than guessing one value for all (rev-vdW-DF2 was 4.0 decades off, too high in 8, and misses). About half of those references are our estimates from the dose that saturates a face, whereas the calculation is for its best site. The 12 chances that H₂ or CH₄ reacts at a collision with a metal were 1.6 decades off, too high in 12, which passes (rev-vdW-DF2 was 1.0 decades off, too high in 10, and passes). The 43 full layers' densities were 27% off, which misses. On metals the outcome was right for 42 of 43 molecules that react on heating, and 18 of 27 that leave whole, which misses. Another 5 of its slowest cases hadn't ended. No rate was checked for a precursor of Mo, Ru or Hf, on a native oxide, or for any precursor on a layer.", "The layer is one packing in a small periodic cell, on an ideal slab, and a missing molecule repeats in every cell. A real layer has a range of gaps, and boundaries and dirt, and can spread aside to make room. A co-reactant can also change it, as by hydrolysing a silane's remaining ligands. So these numbers don't say whether a real film grows. No barrier in a layer has been checked against a measurement.", "Forty cases on layers were searched again, from another seed and with twice the effort. In r²SCAN+rVV10, 76 bound states moved by 0.06 eV on average (5% of the binding), and three were lower by 0.2 to 0.9 eV. 126 reactions' tops moved by 0.15 eV (13% of their mean distance from the gas's level): 12 were lower by 0.2 to 1.3 eV, and 14 higher by 0.2 to 1.0. Both searches share their potentials and their rules for sites, and can miss the same path.", "Outside the rates, energies are electronic ones, extrapolated to no smearing, with no zero-point, thermal or entropy terms and no spin–orbit coupling. They hold for this slab and coverage, and the slab's size wasn't varied for this case.", "These are calculated steps on ideal slabs, and no forecast of whether or where a film grows, even where the methods agree. A rule that we built on such steps called 22 of 50 published cases of selective deposition rightly (44%), where always saying “no selectivity” gets 25."], "on_the_full_layer": {"the_layer_alone": {"room_above_the_roomiest_site_Å": 2.6, "work_function_eV": 3.13, "dipole_e_Å": 1.58}, "binding": {"value": {"quantity": "adsorption energy of the whole precursor, which is negative where it binds", "eV": {"r²SCAN+rVV10": -1.0, "optB88-vdW": -1.18, "rev-vdW-DF2": -0.86}, "agreement": "The slab's 3 methods with dispersion agree on the sign, and span 0.32 eV, or 32% of r²SCAN+rVV10's value."}, "held_by": "no bond or hydrogen bond, going by distances", "shortest_distances_Å": {"its H to an inhibitor's H": 2.06}, "height_of_its_Hf_above_the_undisturbed_layer's_highest_heavy_atom_Å": 1.4, "bader_charge_of_the_bound_molecule_e": -0.01}, "reactions": [{"sort": "scission of its Hf–Me bond", "equation": "Hf(MeCp)₂Me(OMe) → Hf(MeCp)₂(OMe)* + Me*"}, {"sort": "scission of one of its C–H bonds", "equation": "Hf(MeCp)₂Me(OMe) → C₁₄H₁₉HfO* + H*, by C–H scission", "outcome": "DFT converged a saddle, which in the learned potential leads from the whole precursor to the products. On the way in between the inhibitors, the potential found no hump that lay above both its own top of the reaction and a level 1.1 eV under the gas.", "values": [{"quantity": "energy of the saddle, from the layer and the gas apart", "eV": {"r²SCAN+rVV10": -0.09, "optB88-vdW": -0.01, "rev-vdW-DF2": 0.18}, "agreement": "The slab's 3 methods with dispersion disagree on the sign, and span 0.27 eV, about a value near zero."}, {"quantity": "barrier, from the bound precursor to the saddle", "eV": {"r²SCAN+rVV10": 0.91, "optB88-vdW": 1.17, "rev-vdW-DF2": 1.03}, "agreement": "The slab's 3 methods with dispersion span 0.26 eV, or 29% of r²SCAN+rVV10's value."}, {"quantity": "that top less the same reaction's on the clean face, each from its own reactants apart, in its own cell and at its own best site, which needn't be the same one", "eV": {"r²SCAN+rVV10": 2.85, "optB88-vdW": 2.22, "rev-vdW-DF2": 2.57}, "agreement": "The slab's 3 methods with dispersion agree on the sign, and span 0.63 eV, or 22% of r²SCAN+rVV10's value."}, {"quantity": "reaction energy with all the products on the surface, from the layer and the gas apart", "eV": {"r²SCAN+rVV10": -1.07, "optB88-vdW": -0.91, "rev-vdW-DF2": -0.7}, "agreement": "The slab's 3 methods with dispersion agree on the sign, and span 0.37 eV, or 35% of r²SCAN+rVV10's value."}], "states": [{"state": "the reaction's top", "energy_eV": -0.09, "lengths_Å": {"C168–H170": 1.42, "H170–W73": 2.14, "C168–W76": 2.88}, "height_of_its_Hf_above_the_undisturbed_layer's_highest_heavy_atom_Å": 0.6, "bonded_neighbours_Å": {"W73": "H170 2.14, N111 2.43, 10 W at 2.70 to 3.19", "W76": "10 W at 2.63 to 3.19", "C168": "H172 1.09, H171 1.12, O169 1.38, W77 2.54", "H170": "W77 1.82, W73 2.14"}, "bader_charges_e": {"W73": 0.31, "W76": 0.09, "C168": 0.43, "H170": -0.16}, "work_function_eV": 2.76, "dipole_e_Å": 1.87}, {"state": "the products on the surface", "energy_eV": -1.07, "lengths_Å": {"C168–H170": 2.66, "H170–W73": 1.89, "C168–W76": 2.57}, "height_of_its_Hf_above_the_undisturbed_layer's_highest_heavy_atom_Å": 0.3, "bonded_neighbours_Å": {"W73": "H170 1.89, N111 2.42, 10 W at 2.68 to 3.16", "W76": "H171 2.03, C168 2.57, 10 W at 2.66 to 3.19", "C168": "H172 1.10, H171 1.16, O169 1.42, W77 2.28, W76 2.57", "H170": "W73 1.89, W77 1.92, W74 1.99"}, "bader_charges_e": {"W73": 0.42, "W76": 0.2, "C168": 0.2, "H170": -0.47}, "work_function_eV": 2.89, "dipole_e_Å": 1.77}]}, {"sort": "an attack at the N that anchors the inhibitor, with a ligand going to the face's W", "equation": "[C₆H₆N]* + Hf(MeCp)₂Me(OMe) → Me* + [C₆H₆N]Hf(MeCp)₂(OMe)*", "outcome": "DFT converged a saddle. On the way in between the inhibitors, the potential found no hump that lay above both its own top of the reaction and a level 1.1 eV under the gas.", "doubts": ["Some of these results are doubtful; see the notes after them."], "values": [{"quantity": "energy of the saddle, from the layer and the gas apart", "eV": {"r²SCAN+rVV10": 0.42, "optB88-vdW": 0.37, "rev-vdW-DF2": 0.58}, "agreement": "The slab's 3 methods with dispersion agree on the sign, and span 0.21 eV, or 50% of r²SCAN+rVV10's value."}, {"quantity": "barrier, from the bound precursor to the saddle", "eV": {"r²SCAN+rVV10": 1.42, "optB88-vdW": 1.55, "rev-vdW-DF2": 1.44}, "agreement": "The slab's 3 methods with dispersion span 0.13 eV, or 9% of r²SCAN+rVV10's value."}, {"quantity": "reaction energy with all the products on the surface, from the layer and the gas apart", "eV": {"r²SCAN+rVV10": -1.16, "optB88-vdW": -1.11, "rev-vdW-DF2": -0.87}, "agreement": "The slab's 3 methods with dispersion agree on the sign, and span 0.29 eV, or 25% of r²SCAN+rVV10's value."}], "states": [{"state": "the reaction's top", "energy_eV": 0.42, "lengths_Å": {"Hf137–N111": 5.17, "Hf137–C164": 3.09, "C164–W73": 3.57, "N111–W73": 2.41}, "height_of_its_Hf_above_the_undisturbed_layer's_highest_heavy_atom_Å": 0.6, "bonded_neighbours_Å": {"W73": "N111 2.41, 10 W at 2.70 to 3.17", "Hf137": "O169 1.93, 10 C at 2.45 to 2.53", "C164": "H166 1.09, H165 1.09, H167 1.10, W76 2.59, W77 2.63"}, "bader_charges_e": {"W73": 0.26, "N111": -1.24, "Hf137": 2.17, "C164": -0.46}, "work_function_eV": 2.21, "dipole_e_Å": 2.32}, {"state": "the products on the surface", "energy_eV": -1.16, "lengths_Å": {"Hf137–N111": 2.14, "Hf137–C164": 4.84, "C164–W73": 2.51, "N111–W73": 4.29}, "height_of_its_Hf_above_the_undisturbed_layer's_highest_heavy_atom_Å": 0.5, "bonded_neighbours_Å": {"W73": "C164 2.51, 10 W at 2.63 to 3.11", "Hf137": "O169 1.94, N111 2.14, 10 C at 2.50 to 2.59", "C164": "H166 1.10, H165 1.13, H167 1.14, W77 2.28, W76 2.42, W73 2.51"}, "bader_charges_e": {"W73": 0.17, "N111": -1.32, "Hf137": 2.35, "C164": -0.53}, "work_function_eV": 2.46, "dipole_e_Å": 2.12}], "notes_on_the_results": {"doubts": ["Its saddle wasn't followed down to the reactants and the products."]}}], "rates": {"celsius": [150, 250, 350], "gas_pressure_Pa": 10, "log10_collisions_with_a_site_per_second": [4.1, 4.1, 4.0], "the_whole_molecule": {"vibrations": "estimated", "entropy_of_adsorption_J_per_mol_K_at_250_C_and_1_bar": -209, "desorption": {"log10_prefactor_per_second_at_250_C": 18.8, "arrhenius_activation_energy_eV_at_250_C": {"r²SCAN+rVV10": 0.89, "rev-vdW-DF2": 0.74, "optB88-vdW": 1.07}, "log10_rate_constant_per_second": {"r²SCAN+rVV10": [8.1, 10.2, 11.6], "rev-vdW-DF2": [9.9, 11.6, 12.7], "optB88-vdW": [6.0, 8.5, 10.1], "spread": [3.9, 3.1, 2.6]}}, "log10_share_of_sites_taken_if_it_did_not_react": {"r²SCAN+rVV10": [-4.0, -6.1, -7.5], "rev-vdW-DF2": [-5.8, -7.5, -8.7], "optB88-vdW": [-1.9, -4.4, -6.1], "spread": [3.9, 3.1, 2.6]}}, "reactions": [{"equation": "Hf(MeCp)₂Me(OMe) → Hf(MeCp)₂(OMe)* + Me*"}, {"equation": "Hf(MeCp)₂Me(OMe) → C₁₄H₁₉HfO* + H*, by C–H scission", "vibrations": "estimated", "over_its_transition_state_from_the_bound_molecule": {"log10_prefactor_per_second_at_250_C": 10.4, "arrhenius_activation_energy_eV_at_250_C": {"r²SCAN+rVV10": 0.71, "rev-vdW-DF2": 0.83, "optB88-vdW": 0.96}, "log10_rate_constant_per_second": {"r²SCAN+rVV10": [1.9, 3.5, 4.6], "rev-vdW-DF2": [0.5, 2.4, 3.7], "optB88-vdW": [-1.1, 1.1, 2.6], "spread": [3.0, 2.4, 2.0]}}, "log10_reverse_rate_constant_per_second": {"r²SCAN+rVV10": [1.8, 3.9, 5.4], "rev-vdW-DF2": [3.0, 5.0, 6.3], "optB88-vdW": [2.8, 4.8, 6.1], "spread": [1.2, 1.1, 0.9]}, "log10_chance_that_a_colliding_molecule_reacts_before_it_leaves": {"r²SCAN+rVV10": [-6.2, -6.7, -6.9], "rev-vdW-DF2": [-9.4, -9.2, -9.1], "optB88-vdW": [-7.1, -7.4, -7.5], "spread": [3.2, 2.5, 2.2]}, "log10_rate_per_site_per_second_if_it_were_the_only_reaction": {"r²SCAN+rVV10": [-2.1, -2.6, -2.9], "rev-vdW-DF2": [-5.3, -5.2, -5.0], "optB88-vdW": [-3.0, -3.3, -3.5], "spread": [3.2, 2.6, 2.1]}}, {"equation": "[C₆H₆N]* + Hf(MeCp)₂Me(OMe) → Me* + [C₆H₆N]Hf(MeCp)₂(OMe)*, where the inhibitor's group is in square brackets", "vibrations": "estimated", "over_its_transition_state_from_the_bound_molecule": {"log10_prefactor_per_second_at_250_C": 10.2, "log10_rate_constant_per_second": {"r²SCAN+rVV10": [-5.6, -2.6, -0.6], "rev-vdW-DF2": [-5.8, -2.8, -0.7], "optB88-vdW": [-7.1, -3.8, -1.6], "spread": [1.5, 1.2, 1.0]}}, "log10_rate_per_site_per_second_if_it_were_the_only_reaction": {"r²SCAN+rVV10": [-9.7, -8.7, -8.3], "rev-vdW-DF2": [-11.6, -10.3, -10.4], "optB88-vdW": [-9.0, -8.2, -8.5], "spread": [2.6, 2.1, 2.1]}}]}}, "run_times": ["annealing of the layer with the learned potential PET-MAD and D3(BJ), 2 runs (123 to 136 atoms): 211 to 296 s each on 16 vCPUs (AMD EPYC, Intel Xeon).", "search for the precursor's poses on the layer with the learned potential PET-MAD and D3(BJ), 2 runs (159 to 172 atoms): 719 to 951 s each on 16 vCPUs (AMD EPYC).", "search for the precursor's reaction in the layer with the learned potential PET-MAD and D3(BJ), 4 runs (159 to 172 atoms): 2,327 to 3,327 s each on 16 vCPUs (AMD EPYC).", "r²SCAN+rVV10 relaxation of a molecule in the DFT code, with the learned potential PET-MAD choosing the steps (36 atoms): 74 s on 16 vCPUs (AMD EPYC).", "r²SCAN+rVV10 single point of a molecule in the DFT code, with a search for lower electronic states (36 atoms): 57 s on 16 vCPUs (AMD EPYC).", "r²SCAN+rVV10 relaxation, with the learned potential PET-MAD choosing the steps, 16 runs (123 to 172 atoms): 91 to 1,864 s each on 16 vCPUs (AMD EPYC, Intel Xeon).", "anneals by molecular dynamics, and relaxations with a learned potential, and not DFT, 10 runs (159 to 172 atoms): 79 to 188 s each on one shared H100.", "r²SCAN+rVV10 single point, with a search for lower electronic states, 12 runs (123 to 172 atoms): 1,085 to 5,314 s each on 16 vCPUs (AMD EPYC, Intel Xeon).", "r²SCAN+rVV10 search for a saddle in the DFT code, with the learned potential PET-MAD choosing the steps, 8 runs (159 to 172 atoms): 448 to 11,030 s each on 16 vCPUs (AMD EPYC, Intel Xeon).", "r²SCAN+rVV10 search for a saddle in the DFT code, with the learned potential PET-MAD choosing the steps (172 atoms): 1,097 s on 32 vCPUs (AMD EPYC).", "r²SCAN+rVV10 single point, with a search for lower electronic states, 3 runs (159 to 172 atoms): 625 to 1,203 s each on 32 vCPUs (AMD EPYC, Intel Xeon).", "r²SCAN+rVV10 relaxation, with the learned potential PET-MAD choosing the steps, 2 runs (159 to 172 atoms): 1,006 to 1,642 s each on 32 vCPUs (Intel Xeon).", "rev-vdW-DF2 single point, with a search for lower electronic states, 9 runs (123 to 172 atoms): 545 to 3,405 s each on 16 vCPUs (AMD EPYC, Intel Xeon).", "optB88-vdW single point, with a search for lower electronic states, 9 runs (123 to 172 atoms): 746 to 2,857 s each on 16 vCPUs (AMD EPYC, Intel Xeon).", "rev-vdW-DF2 single point of a molecule in the DFT code, with a search for lower electronic states (36 atoms): 27 s on 16 vCPUs (AMD EPYC).", "optB88-vdW single point of a molecule in the DFT code, with a search for lower electronic states (36 atoms): 40 s on 16 vCPUs (Intel Xeon).", "rev-vdW-DF2 single point, with a search for lower electronic states, 3 runs (159 to 172 atoms): 308 to 869 s each on 32 vCPUs (AMD EPYC, Intel Xeon).", "optB88-vdW single point, with a search for lower electronic states, 3 runs (159 to 172 atoms): 352 to 467 s each on 32 vCPUs (AMD EPYC, Intel Xeon)."]}